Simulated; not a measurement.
{"formula": "CsNdCdTe3", "space_group": "Cmcm", "property": "infrared spectrum", "method": {"name": "r²SCAN+rVV10, from the harmonic vibrations at Γ and the Born charges, with the response to a field in r²SCAN", "program": "our DFT code", "known_error": "In our tests of r²SCAN on 200 measured infrared and Raman lines of 41 crystals, half of the frequencies were within 1.6% and nine in ten within 7%, soft ones worst, but no intensity was compared with a measurement; none of those tests used our PAW files with 4f in the core."}, "notes": ["By symmetry, the optical modes are 5Ag + 4B1g + B2g + 5B3g, seen in Raman spectra alone; 6B1u + 6B2u + 4B3u, seen in infrared spectra alone; and 2Au, seen in neither.", "Only a few kinds of bond are examined in naming a mode's motion, so it may also stretch others.", "The lines are at their harmonic, transverse frequencies. Stability away from Γ wasn't calculated. Intensities are areas, averaged over directions and for a mole of the formula as it's written. A relative one has the largest as 100, and is null where symmetry forbids the line. Brackets give the direction of the field that is absorbed. Only the main shares of the kinetic energy are given.", "The values leave out spin–orbit coupling.", "The remaining notes are on the crystal's structure and ground state.", "Nd is calculated as trivalent, with its 4f electrons held in the core, so their moment and levels are left out. Its PAW file is pslibrary's, regenerated with an added f projector that was set by agreement with VASP.", "The gap in r²SCAN+rVV10 is typically 20 to 30% too narrow, by our tests.", "With spin–orbit coupling a gap in r²SCAN+rVV10 is usually too narrow, so it needn't be nearer the real one than the gap without.", "The ground state's values with spin–orbit coupling are our DFT code's without it, plus the changes that VASP finds in r²SCAN, since our DFT code can't add it with our PAW files that hold 4f electrons in the core."], "caution": "Some of these results are doubtful; see the notes after them.", "structure": {"cell": {"a": 4.584, "b": 16.707, "c": 12.011}, "sites": [["Cs", "4c", 0, 0.2526, 0.25], ["Nd", "4a", 0, 0, 0], ["Cd", "4c", 0, 0.5399, 0.25], ["Te", "4c", 0, 0.9349, 0.25], ["Te", "8f", 0, 0.372, 0.5514]], "relaxed_in": "r²SCAN+rVV10", "starting_structure": "a measured one from the Crystallography Open Database"}, "values": {"infrared_active_lines": 16, "strongest_line_cm-1": 98, "its_intensity_km_per_mol": 303, "total_intensity_km_per_mol": 823, "highest_polar_longitudinal_frequency_cm-1": 168, "lines": [{"frequency_cm-1": 25, "symmetry": "B1u (∥ c)", "relative_intensity": 0, "raman_active": false, "kinetic_energy": "Te 43%, Nd 28%, Cs 27%"}, {"frequency_cm-1": 38, "symmetry": "Ag", "relative_intensity": null, "raman_active": true, "kinetic_energy": "Te 41%, Cd 35%, Cs 24%"}, {"frequency_cm-1": 39, "symmetry": "Au", "relative_intensity": null, "raman_active": false, "kinetic_energy": "Te 58%, Nd 42%"}, {"frequency_cm-1": 39, "symmetry": "B1g", "relative_intensity": null, "raman_active": true, "kinetic_energy": "Cs 45%, Cd 28%, Te 28%"}, {"frequency_cm-1": 45, "symmetry": "B3g", "relative_intensity": null, "raman_active": true, "kinetic_energy": "Cs 95%"}, {"frequency_cm-1": 52, "symmetry": "B3u (∥ a)", "relative_intensity": 0, "raman_active": false, "kinetic_energy": "Te 38%, Nd 24%, Cd 22%"}, {"frequency_cm-1": 54, "symmetry": "B2u (∥ b)", "relative_intensity": 0, "raman_active": false, "kinetic_energy": "Te 53%, Cd 28%, Nd 19%"}, {"frequency_cm-1": 55, "symmetry": "B1u (∥ c)", "relative_intensity": 3, "raman_active": false, "kinetic_energy": "Cs 54%, Te 28%, Nd 16%"}, {"frequency_cm-1": 55, "symmetry": "B3g", "relative_intensity": null, "raman_active": true, "kinetic_energy": "Te 59%, Cd 40%"}, {"frequency_cm-1": 57, "symmetry": "B3u (∥ a)", "relative_intensity": 0, "raman_active": false, "kinetic_energy": "Cs 65%, Cd 22%"}, {"frequency_cm-1": 57, "symmetry": "B1g", "relative_intensity": null, "raman_active": true, "kinetic_energy": "Cs 51%, Cd 31%, Te 17%"}, {"frequency_cm-1": 64, "symmetry": "Ag", "relative_intensity": null, "raman_active": true, "kinetic_energy": "Cs 72%, Te 18%"}, {"frequency_cm-1": 65, "symmetry": "B1u (∥ c)", "relative_intensity": 8, "raman_active": false, "kinetic_energy": "Te 45%, Nd 32%, Cd 21%"}, {"frequency_cm-1": 67, "symmetry": "B2u (∥ b)", "relative_intensity": 11, "raman_active": false, "kinetic_energy": "Cs 81%"}, {"frequency_cm-1": 87, "symmetry": "B2g", "relative_intensity": null, "raman_active": true, "kinetic_energy": "Te 100%"}, {"frequency_cm-1": 89, "symmetry": "B1g", "relative_intensity": null, "raman_active": true, "kinetic_energy": "Te 96%"}, {"frequency_cm-1": 95, "symmetry": "B2u (∥ b)", "relative_intensity": 0, "raman_active": false, "kinetic_energy": "Nd 64%, Te 19%, Cd 17%"}, {"frequency_cm-1": 98, "symmetry": "Au", "relative_intensity": null, "raman_active": false, "kinetic_energy": "Nd 58%, Te 42%"}, {"frequency_cm-1": 98, "symmetry": "B3u (∥ a)", "relative_intensity": 100, "raman_active": false, "kinetic_energy": "Nd 57%, Te 42%"}, {"frequency_cm-1": 100, "symmetry": "B3g", "relative_intensity": null, "raman_active": true, "kinetic_energy": "Te 94%"}, {"frequency_cm-1": 106, "symmetry": "Ag", "relative_intensity": null, "raman_active": true, "kinetic_energy": "Te 96%"}, {"frequency_cm-1": 111, "symmetry": "B1u (∥ c)", "relative_intensity": 95, "raman_active": false, "kinetic_energy": "Nd 43%, Te 42%"}, {"frequency_cm-1": 118, "symmetry": "B2u (∥ b)", "relative_intensity": 1, "raman_active": false, "kinetic_energy": "Te 92%"}, {"frequency_cm-1": 121, "symmetry": "Ag", "relative_intensity": null, "raman_active": true, "kinetic_energy": "Te 93%"}, {"frequency_cm-1": 121, "symmetry": "B1g", "relative_intensity": null, "raman_active": true, "kinetic_energy": "Te 59%, Cd 40%", "motion": "stretches Cd–Te"}, {"frequency_cm-1": 122, "symmetry": "B3u (∥ a)", "relative_intensity": 18, "raman_active": false, "kinetic_energy": "Te 59%, Cd 41%", "motion": "stretches Cd–Te"}, {"frequency_cm-1": 125, "symmetry": "B3g", "relative_intensity": null, "raman_active": true, "kinetic_energy": "Te 99%"}, {"frequency_cm-1": 126, "symmetry": "B1u (∥ c)", "relative_intensity": 9, "raman_active": false, "kinetic_energy": "Te 52%, Nd 46%"}, {"frequency_cm-1": 136, "symmetry": "B2u (∥ b)", "relative_intensity": 7, "raman_active": false, "kinetic_energy": "Nd 65%, Te 33%"}, {"frequency_cm-1": 139, "symmetry": "Ag", "relative_intensity": null, "raman_active": true, "kinetic_energy": "Te 53%, Cd 47%", "motion": "stretches Cd–Te"}, {"frequency_cm-1": 160, "symmetry": "B3g", "relative_intensity": null, "raman_active": true, "kinetic_energy": "Cd 57%, Te 43%", "motion": "stretches Cd–Te"}, {"frequency_cm-1": 161, "symmetry": "B2u (∥ b)", "relative_intensity": 15, "raman_active": false, "kinetic_energy": "Te 41%, Cd 34%, Nd 25%", "motion": "stretches Cd–Te"}, {"frequency_cm-1": 164, "symmetry": "B1u (∥ c)", "relative_intensity": 5, "raman_active": false, "kinetic_energy": "Cd 45%, Te 40%, Nd 15%", "motion": "stretches Cd–Te"}]}, "ground_state": {"method": "r²SCAN+rVV10", "program": "our DFT code", "energy_above_hull_meV_per_atom": 0, "magnetic_order_without_4f_moments": "none"}, "notes_on_the_results": {"notes": ["The second strongest line, at 111 cm⁻¹, is 95% as strong as the strongest, so a small error could make them change places.", "The Born charges, as means over directions and each element's atoms, are 1.42 for Cs, 3.76 for Nd, 1.57 for Cd and −2.25 for Te. A line's dipole needn't follow from the mean Born charges, since their principal values run from 1.10 to 1.85 for Cs, from 1.74 to 4.83 for Nd, from 0.82 to 1.97 for Cd and from −3.42 to −1.19 for Te.", "The remaining notes are on the crystal's structure and ground state.", "The ground state's band edges weren't searched for again with spin–orbit coupling, so its gap with that may be too wide."]}, "run_times": {"this_property": ["Our DFT code, r²SCAN+rVV10 finite-difference Γ-point phonons with their ground state (12 atoms, 48 k-points): 6.3 min on 16 vCPUs (Intel Xeon).", "Our DFT code, r²SCAN DFPT permittivity and Born charges with their ground state (12 atoms, 48 k-points, 256-point k-mesh for the field's response in a reduced basis): 8.8 min on 16 vCPUs (Intel Xeon).", "Together these used 4.0 vCPU-hours."]}}